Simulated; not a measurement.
{"formula": "Mn2NbAl", "space_group": "P4/mmm", "property": "Bader charges", "method": {"name": "r²SCAN, with Bader's analysis of the density", "program": "our DFT code", "known_error": "In our tests on over 100 crystals, our DFT code's and VASP's mean charges of an element differed by 0.01 e in the median, and by about 0.3 e at most, in perchlorates, where our DFT code's match a calculation with all the electrons."}, "notes": ["A Bader charge is not an oxidation state: in a salt it's usually smaller, and in an alloy it also counts how the atoms share the space.", "Our own script averages the atoms' charges, and gives any maximum of the density on a bond between two like atoms of a non-metal or metalloid to those atoms.", "Electrons between the atoms, as in an electride, count as an atom's unless the density has a maximum there.", "The remaining notes are on the crystal's structure and ground state.", "r²SCAN can give a metal moments that are too large, or that the real one lacks, and can choose the wrong order.", "r²SCAN's large moments on Mn made several metals' volumes over 5% too large in our tests."], "values": {"mean_charges_e": {"Mn": -0.44, "Nb": 0.46, "Al": 0.42}, "mean_basin_volumes_Å3": {"Mn": 15.3, "Nb": 16.0, "Al": 12.7}}, "structure": {"cell": {"a": 4.299, "c": 3.212}, "sites": [["Mn", "2e", 0, 0.5, 0.5], ["Nb", "1a", 0, 0, 0], ["Al", "1c", 0.5, 0.5, 0]], "relaxed_in": "r²SCAN", "starting_structure": "a calculated one from the Open Quantum Materials Database"}, "ground_state": {"method": "r²SCAN", "program": "our DFT code", "energy_above_hull_meV_per_atom": 58, "magnetic_order": "ferrimagnetic"}, "notes_on_the_results": {"notes": ["The remaining notes are on the crystal's structure and ground state.", "The crystal lies 58 meV per atom above another structure of this formula, one from the Materials Project in space group Fm-3m."]}, "run_times": {"this_property": ["Our DFT code, r²SCAN single point with Bader charges (4 atoms, 3,388 k-points, spin-polarised): 62 s on 4 vCPUs (AMD EPYC)."]}}